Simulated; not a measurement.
{"formula": "HfNb2Fe9", "space_group": "R-3m", "property": "magnetic ground state among collinear orders", "method": {"name": "r²SCAN", "program": "dft", "known_error": "On metals of V to Ni other than oxides and halides in our tests, it told rightly whether a magnet has a net moment or is an antiferromagnet in 82 of 96, made strong magnets' net moments 14% too large on average, and gave moments to 13 of 22 that have no magnetic order. Its competing phases and elements may have used any of our builds. Put on one zero, their energies agreed within 0.13 meV per atom in nine of ten, but about one magnetic run in fifty ended in another state."}, "notes": ["The moments are spins alone, and a site's is that within a sphere whose radius is about 0.4 of its atom's shortest bond.", "A label such as Fe1 counts that element's sites, in the structure's order.", "The values with spin–orbit coupling rest on a further run, with no atom moved and the spins started along c. All the others leave it out.", "The polarisation is averaged over about 0.1 eV.", "Moments that are too large can reverse the polarisation's sign, as they do in iron.", "r²SCAN puts the magnetic metals Cr, Fe and Co too low in energy beside many of their compounds, so one that has been made can seem unstable, most of all where that element is among its competing phases.", "In our tests r²SCAN made most magnetic metals' net moments too large, a few by over half. A weak moment can be several times too large, and even a large one may not be real."], "caution": "Some of these results are doubtful; see the notes after them.", "structure": {"cell": {"a": 4.878, "c": 23.625}, "sites": [["Hf", "3a", 0, 0, 0], ["Nb", "6c", 0, 0, 0.1426], ["Fe", "3b", 0, 0, 0.5], ["Fe", "6c", 0, 0, 0.333], ["Fe", "18h", 0.1657, 0.8343, 0.2486]], "relaxed_in": "r²SCAN", "starting_structure": "a calculated one from the Alexandria database"}, "values": {"magnetic_order": "ferrimagnetic", "kind_of_order_is_decided_in_this_method": true, "net_moment_μB_per_formula_unit": 18.51, "magnetisation_T": 1.33, "site_moments_μB": {"Hf": -0.42, "Nb": -0.7, "Fe1": 2.36, "Fe2": 2.6, "Fe3": 2.47}, "spin_polarisation_at_fermi_level_percent": 14, "with_spin_orbit": {"sizes_of_spin_moments_μB": {"Hf": 0.42, "Nb": 0.67, "Fe": {"from": 2.36, "to": 2.6}}, "net_spin_moment_μB_per_formula_unit": 18.58}, "without_it_on_the_same_k_points": {"sizes_of_spin_moments_μB": {"Hf": 0.43, "Nb": 0.67, "Fe": {"from": 2.37, "to": 2.6}}, "net_spin_moment_μB_per_formula_unit": 18.6}, "list_of_orders": [{"order": "parallel spins on Fe1, Fe2 and Fe3 with Nb opposed", "energy_meV_per_magnetic_atom": 0}, {"order": "spins opposed in half of the Fe1–Fe3 pairs at 2.40 Å, none of the Fe2–Fe3 pairs at 2.44 Å and none at 2.46 Å", "energy_meV_per_magnetic_atom": 27}, {"order": "spins opposed in none of the Fe1–Fe3 pairs at 2.40 Å, none of the Fe2–Fe3 pairs at 2.44 Å and all at 2.46 Å", "energy_meV_per_magnetic_atom": 124}, {"order": "spins opposed in all of the Fe1–Fe3 pairs at 2.40 Å, all of the Fe2–Fe3 pairs at 2.44 Å and none at 2.46 Å", "energy_meV_per_magnetic_atom": 255}]}, "ground_state": {"method": "r²SCAN", "program": "dft", "energy_above_hull_meV_per_atom": 41}, "notes_on_the_results": {"notes": ["By their coarse meshes of k-points, the list's energies can be several meV off.", "This is the lowest state found from 21 collinear starts. The list's distances and energies, per Fe, are from rougher runs with fewer k-points, on the structure relaxed from parallel spins. With the two compared states relaxed and with the full k-points, the best other state whose large spins aren't parallel lies 24 meV per Fe higher. The list leaves out further states, from +132 up."]}}